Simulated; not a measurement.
{"formula": "Cd4SiS6", "space_group": "Cc", "property": "surface energy and band edges", "of": {"face": "(1 0 0)", "terminations": ["CdS, with Cd at 0.29 Å beneath it as cut", "CdS2, with S at 0.29 Å beneath it as cut"]}, "method": {"name": "r²SCAN on a slab", "program": "dft"}, "notes": ["The cut breaks 6.8 Cd–S (2.55 to 2.64 Å) bonds per nm², for the two new faces together.", "The slab's two sides differ, so its energy and stress are their means, and any pair of numbers is in the order of the terminations.", "The slab is bare and stoichiometric. A learned potential (PET-OMat) chose its cut.", "The remaining notes are on the crystal's structure and ground state.", "The gap in r²SCAN is typically 20 to 30% too narrow, by our tests."], "caution": "Some of these results are doubtful; see the notes after them.", "values": {"mean_surface_energy_J_per_m2": null, "ionisation_energy_eV": null, "electron_affinity_eV": null}, "structure": {"cell": {"a": 12.432, "b": 7.097, "c": 12.457, "beta": 110.54}, "sites": [["Cd", "4a", 0, 0.0774, 0], ["Cd", "4a", 0.1319, 0.3023, 0.3446], ["Cd", "4a", 0.3167, 0.3879, 0.6926], ["Cd", "4a", 0.3441, 0.1056, 0.0043], ["Si", "4a", 0.0674, 0.23, 0.7549], ["S", "4a", 0.1116, 0.4719, 0.6768], ["S", "4a", 0.1373, 0.0131, 0.2068], ["S", "4a", 0.1405, 0.2703, 0.9354], ["S", "4a", 0.3222, 0.2485, 0.507], ["S", "4a", 0.3863, 0.2617, 0.2031], ["S", "4a", 0.4485, 0.2707, 0.8862]], "relaxed_in": "r²SCAN", "starting_structure": "a measured one from the Crystallography Open Database", "slab": {"atoms": 66, "thickness_A": 17.5, "surface_cell": {"a": 7.1, "b": 12.46, "gamma": 90.0}}}, "ground_state": {"method": "r²SCAN", "program": "dft", "energy_above_hull_meV_per_atom": 0, "magnetic_order": "none"}, "notes_on_the_results": {"notes": ["As cut, the slab has an electric field inside, from a polar cut or from charge that passes between its sides, and it wasn't relaxed. Another termination of this face needn't have one. Such a field tilts a slab's levels, and makes its energy depend on its thickness. So its figures are unreliable, and none is given as a value."], "on_the_method": {"known_error": "None applies, since it gives no value."}}, "run_times": {"this_property": ["The learned potential PET-OMat, first guess at the structure, which DFT may not use (22 atoms): 12 s on 4 vCPUs (AMD EPYC).", "The learned potential PET-OMat, screening and relaxations of candidate slabs, 6 runs (at most 128 atoms): from 73 s (1 face) to 5.8 min (14 faces) on 16 vCPUs, summing to 22 min.", "r²SCAN single point, 30 runs: from 15 s (44 atoms, 20 k-points) to 6.5 min (132 atoms, 20 k-points, cell with vacuum) on 16 vCPUs (AMD EPYC), summing to 61 min.", "r²SCAN single point, 6 runs (22 atoms): from 36 s (24 k-points) to 67 s (30 k-points) on 4 vCPUs (Intel Xeon), summing to 5.1 min.", "r²SCAN single point with band energies, 2 runs (22 atoms, bands at 1 k-point): 30 s (15 k-points) and 44 s (24 k-points) on 4 vCPUs (Intel Xeon).", "HSE06 single point (22 atoms, 24 k-points): 34 s on 32 vCPUs (Intel Xeon).", "Together these used 23 vCPU-hours.", "These runs were for 9 cuts of its faces together."]}}